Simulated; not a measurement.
{"material": "amorphous Si₉₀P₁₀ oxide", "family": "silicate glasses and oxynitrides", "design": {"base": "Si", "second": "P", "second_percent": 10, "third": null, "third_percent": 0, "fourth": null, "fourth_percent": 0, "nitrogen": 0}, "nominal_atomic_percent": {"O": 67.21, "P": 3.28, "Si": 29.51}, "method": "The learned potential PET-MAD-S 1.6 cooled 6 melts of about 100 atoms (starting temperature 4300 to 4500 K) at 95 to 99 K/ps, with its pressure corrected to DFT's, to 45% of their starting temperature, and then to 300 K in a few ps. r²SCAN+rVV10 then relaxed each glass's atoms and volume at 0 K. Springs kept the hot anions from pairing. So fast a quench leaves more disorder than a real glass has, and the composition may really crystallise or unmix. VASP then calculated the cells in r²SCAN+rVV10 at one k-point, without spin. A cell counts as relaxed if no force is over 0.15 eV/Å. A learned potential proposes how the ions follow a strain or a field, and directions in which it slides are pinned. That can leave one cell's modulus a fifth too high. The moduli are Voigt's averages, an upper bound. Neighbours are counted within 1.32 times the cation's usual distance to its three nearest anions, and their means are over the cations. The mean bond length averages each kind of bond's median. The formation energy is from the elements' crystals and molecules, whose runs had their own cutoff and k-meshes, with no correction. The electrons' responses are plain r²SCAN's. The spectrum is of independent electrons on a finer mesh, with the empty bands raised by HSE06's shift. Tauc's line is fitted where α is 30,000 to 200,000 per cm, and no gap is given where it ends well below the cells' lowest transitions. The index is at 633 nm, from ε∞ in a finite field, with that spectrum's dispersion.", "check_against_measurements": {"summary": "Against measurements on dense films and bulk glasses of oxides and oxynitrides, this method's mean error, and its root-mean-square error in a change, were: density 1% low and 5% (45 cases); Young's modulus 18% low and 21% (29 cases); index 1% high and 3% (34 cases); dielectric constant κ 3% low and 37% (76 cases); Tauc gap 13% low and 23% (31 cases, and 1 with no value). Over amorphous materials of all sorts, they were 1% high and 2% for 50 bond lengths, and 1% high and 13% for 53 coordination numbers. No formation energy or thermal conductivity was compared.", "properties": {"density": {"bar": "met", "least_change_taken_as_resolved": "12%"}, "Young's modulus": {"bar": "missed, with an error in a change of 21% (23% among films), against a bar of 11% and 64% for predicting no change", "least_change_taken_as_resolved": "26%"}, "refractive index": {"bar": "missed, with an error in a change of 4.1% among films, against a bar of 3.5% and 19% for predicting no change", "least_change_taken_as_resolved": "7%"}, "dielectric constant κ": {"bar": "missed, with an error in a change of 37% (45% among films), against a bar of 15% and 90% for predicting no change", "least_change_taken_as_resolved": "57%"}, "Tauc gap": {"bar": "missed, with an error in a change of 23%, against a bar of 9% and 39% for predicting no change", "least_change_taken_as_resolved": "26%"}, "mean bond length": {"bar": "missed, with an error in a change of 2.7% among films, against a bar of 2% and 22% for predicting no change", "least_change_taken_as_resolved": "4%"}, "mean coordination number": {"bar": "missed, with an error in a change of 13% (15% among films), against a bar of 10% and 69% for predicting no change", "least_change_taken_as_resolved": "17%"}}}, "density_g_per_cm3": {"mean": 2.302, "standard_error": 0.059, "cells": 6}, "youngs_modulus_gpa": {"mean": 71.243, "standard_error": 3.737, "cells": 6}, "refractive_index": {"mean": 1.489, "standard_error": 0.014, "cells": 4}, "static_dielectric_constant": {"mean": 4.094, "standard_error": 0.156, "cells": 4}, "tauc_gap_ev": {"mean": 8.06, "standard_error": 0.047, "cells": 4}, "mean_coordination": {"mean": 4.02, "standard_error": 0.01, "cells": 6}, "mean_bond_length_angstrom": {"mean": 1.613, "standard_error": 0.001, "cells": 6}, "formation_energy_ev_per_atom": {"mean": -2.891, "standard_error": 0.012, "cells": 6}, "reuss_lower_bound_on_youngs_modulus_gpa": 62.861, "neighbours": {"O": {"P": {"number": 0.199, "median_distance_angstrom": 1.561}, "Si": {"number": 1.761, "median_distance_angstrom": 1.619}}, "P": {"O": {"number": 4.0, "median_distance_angstrom": 1.561}}, "Si": {"O": {"number": 4.023, "median_distance_angstrom": 1.619}}}, "spectrum": {"note": "Near and below the gap it includes the defect states that so fast a quench leaves.", "photon_energy_ev": [7.1, 7.6, 8.1, 8.6, 9.1, 9.6, 10.1, 10.6, 11.1], "epsilon_2": [0.007, 0.023, 0.045, 0.089, 0.242, 0.502, 0.861, 1.199, 1.724]}, "notes_on_the_results": {"remarks": ["HSE06's highest filled and lowest empty levels at Γ, which may be a defect's, lie 6.22, 6.01, 6.82, 6.58 eV apart in the cells. It puts the six levels on each side of the gap 1.16 eV further apart, on average, than r²SCAN does.", "Tauc's line is fitted to the cells' mean r²SCAN spectrum of independent electrons, raised by that much, where α is 30,000 to 200,000 cm⁻¹. α first reaches 10,000 cm⁻¹ at 8.05 eV and 100,000 cm⁻¹ at 9.45 eV.", "The cells' own indices are 1.507, 1.447, 1.497, 1.505, and those cells' mean density is 2.358 g/cm³."]}, "run_times": ["melt and quench on the learned potential PET-MAD-S 1.6 (with VASP's single points, to correct its pressure), 6 runs (97 to 101 atoms): 4,545 to 7,631 s each on 4 vCPUs (AMD EPYC).", "r²SCAN+rVV10 relaxation in VASP, 6 runs (97 to 101 atoms): 216 to 475 s each on 16 vCPUs (AMD EPYC, Intel Xeon).", "r²SCAN response to a field in VASP, 4 runs (97 to 101 atoms): 629 to 1,454 s each on 16 vCPUs (AMD EPYC, Intel Xeon).", "r²SCAN response to a field in VASP (again, by damped steps, as the Born charges had missed their sum rule), 2 runs (97 to 101 atoms): 1,678 to 1,709 s each on 16 vCPUs (AMD EPYC).", "r²SCAN+rVV10 force constants in VASP, 4 runs (97 to 101 atoms): 561 to 682 s each on 16 vCPUs (AMD EPYC).", "r²SCAN+rVV10 elastic constants in VASP, 6 runs (97 to 101 atoms): 649 to 1,485 s each on 16 vCPUs (AMD EPYC, Intel Xeon).", "HSE06 levels in VASP, 4 runs (97 to 101 atoms): 145 to 204 s each on 16 vCPUs (AMD EPYC).", "r²SCAN optical spectrum in VASP, 4 runs (97 to 101 atoms): 343 to 603 s each on 16 vCPUs (AMD EPYC, Intel Xeon)."]}